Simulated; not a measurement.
{"formula": "InTe5", "space_group": "Cm", "property": "plasma frequency and Fermi velocity", "method": {"name": "r²SCAN+rVV10", "program": "The DFT code and BoltzTraP2 26.3.1", "known_error": "In our tests on 28 metals, its plasma frequencies missed the measured ones by 13% in the median and were mostly too high, most of all in the magnets Fe and FeSn, at 1.7 and 2.6 times the measured."}, "notes": ["BoltzTraP2 interpolated the bands from 2248 irreducible k-points. The sums over the Fermi surface are at 300 K, without spin–orbit coupling. The plasma frequency is Drude's, unscreened. All electrons are taken to have one mean free path λ, which isn't calculated. Correlations that make electrons heavier are left out."], "caution": "The crystal's structure or ground state is in some doubt; see the notes after the results.", "values": {"plasma_frequency_eV": 4.88, "rms_fermi_velocity_1e5_m_per_s": 6.86, "resistivity_times_mean_free_path_1e-16_ohm_m2": 14.8, "lowest_plasma_frequency_eV": 3.93, "highest_plasma_frequency_eV": 5.72, "resistivity_times_mean_free_path_along_best_axis_1e-16_ohm_m2": 11.2, "resistivity_times_mean_free_path_along_worst_axis_1e-16_ohm_m2": 20.7}, "structure": {"cell": {"a": 7.646, "b": 4.275, "c": 11.483, "beta": 91.01}, "sites": [["In", "2a", 0, 0, 0], ["Te", "2a", 0.0676, 0, 0.4991], ["Te", "2a", 0.3209, 0, 0.8567], ["Te", "2a", 0.3675, 0, 0.3366], ["Te", "2a", 0.6576, 0, 0.1462], ["Te", "2a", 0.7026, 0, 0.6614]], "relaxed_in": "r²SCAN+rVV10", "starting_structure": "a calculated one from the Alexandria database"}, "ground_state": {"method": "r²SCAN+rVV10", "program": "dft", "energy_above_hull_meV_per_atom": 97, "magnetic_order": "none"}, "notes_on_the_results": {"notes": ["The plasma frequency is 5.72 eV at 13° from the normal to the ab plane, 4.83 along b and 3.93 at 13° from a, with a root mean square of 4.88. On their own k-mesh, these sums have 0.61 states per eV and atom at the Fermi level.", "The resistivity times λ is 11.2 × 10⁻¹⁶ Ω m² at 13° from the normal to the ab plane, 15.4 along b and 20.7 at 13° from a, with a harmonic mean of 14.8.", "The remaining notes are on the crystal's structure and ground state.", "The crystal's relaxation moved far from the starting structure."]}, "run_times": {"this_property": ["r²SCAN+rVV10 single point with band energies, 7 runs (6 atoms, 243 k-points): from 16 s (bands at 320 k-points) to 72 s (bands at 2,248 k-points) on 16 vCPUs (AMD EPYC), summing to 3.1 min.", "BoltzTraP2, band interpolation and Boltzmann transport, 4 runs (6 atoms, 4 bands): from 6 s (112 irreducible k-points) to 30 s (2,248 irreducible k-points) on 4 vCPUs (AMD EPYC), summing to 51 s.", "Together these used 54 vCPU-minutes."]}}